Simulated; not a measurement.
{"formula": "EuGe3", "space_group": "P6_3/mmc", "property": "plasma frequency and Fermi velocity", "method": {"name": "r²SCAN", "program": "The DFT code and BoltzTraP2 26.3.1", "known_error": "In our tests on 28 metals, its plasma frequencies missed the measured ones by 13% in the median and were mostly too high, most of all in the magnets Fe and FeSn, at 1.7 and 2.6 times the measured."}, "notes": ["BoltzTraP2 interpolated the bands from 1858 irreducible k-points. The sums over the Fermi surface are at 300 K, without spin–orbit coupling, averaged over magnetic domains. The plasma frequency is Drude's, unscreened. All electrons are taken to have one mean free path λ, which isn't calculated. Correlations that make electrons heavier are left out.", "These are the figures of the magnetic order that is given, and can change much with that order.", "The remaining notes are on the crystal's structure and ground state.", "r²SCAN puts Eu's filled 4f levels too high, which narrows the gap of a compound of divalent Eu or closes it, and its volume can be 5% too small.", "r²SCAN can choose the wrong magnetic order in a metal."], "caution": "Some of these results are doubtful; see the notes after them.", "values": {"plasma_frequency_eV": 5.22, "rms_fermi_velocity_1e5_m_per_s": 7.16, "resistivity_times_mean_free_path_1e-16_ohm_m2": 14.6, "lowest_plasma_frequency_eV": 2.47, "highest_plasma_frequency_eV": 8.34, "resistivity_times_mean_free_path_along_best_axis_1e-16_ohm_m2": 6.44, "resistivity_times_mean_free_path_along_worst_axis_1e-16_ohm_m2": 39.9}, "structure": {"cell": {"a": 6.347, "c": 4.985}, "sites": [["Eu", "2c", "1/3", "2/3", 0.25], ["Ge", "6h", 0.8616, 0.7232, 0.25]], "relaxed_in": "r²SCAN", "starting_structure": "a calculated one from the Materials Project"}, "ground_state": {"method": "r²SCAN", "program": "dft", "energy_above_hull_meV_per_atom": 98, "magnetic_order": "antiferromagnetic"}, "notes_on_the_results": {"notes": ["The plasma frequency is 2.47 eV in the ab plane and 8.34 along c, with a root mean square of 5.22. On their own k-mesh, these sums have 0.44 states per eV and atom at the Fermi level.", "The resistivity times λ is 39.9 × 10⁻¹⁶ Ω m² in the ab plane and 6.44 along c, with a harmonic mean of 14.6.", "Its free electrons move almost only along one direction. Such a metal often opens a gap by a Peierls distortion, which needs a larger cell or less symmetry than the relaxation allows.", "The remaining notes are on the crystal's structure and ground state.", "Learned potentials relaxed some other structures of this formula and put them higher, and DFT didn't calculate them, so one may still be lower."]}, "run_times": {"this_property": ["r²SCAN single point with band energies, 13 runs (16 atoms, 320 k-points, spin-polarised): from 37 s (bands at 48 k-points) to 2.0 min (bands at 320 k-points) on 16 vCPUs (AMD EPYC), summing to 20 min.", "BoltzTraP2, band interpolation and Boltzmann transport, 5 runs (16 atoms): from 12 s (22 bands, 120 irreducible k-points) to 38 s (24 bands, 1,858 irreducible k-points) on 4 vCPUs (Intel Xeon), summing to 96 s.", "Together these used 5.3 vCPU-hours."]}}